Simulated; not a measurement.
{"formula": "ZnGeAs2", "space_group": "I-42d", "property": "point defect", "of": {"defect": "As vacancy"}, "method": {"name": "r²SCAN supercell at one k-point, searched from several starting structures in PBEsol, corrected for its size, and set against HSE06's band edges", "program": "VASP 6.6.1, with our DFT code for the band edges and the permittivity, and pydefect 0.10.1 for the correction", "known_error": "Seven anion vacancies' levels were 0.6 eV from measured ones on average; formation energies were 0.5 eV off for Schottky and Frenkel pairs, nearly all in halides, and a like calculation of neutral oxygen vacancies was 0.8 eV off."}, "notes": ["Charges from +3 to −1 were calculated, in a supercell of 48 atoms whose images lie 10.6 Å apart. There, at one k-point, VASP relaxed twelve defect structures with PBEsol, and then, with r²SCAN, the best at each charge that the defect held. A relaxation stops, often at its first step in the second functional, once it is predicted to gain under 4 meV more in the first or 8 meV in the second, and that gain is counted. One that runs out of steps may have up to 50 meV left. The size correction (after Kumagai and Oba) uses a static permittivity of 15.0 to 15.5 by axis."], "caution": "Some of these results are doubtful; see the notes after them.", "structure": {"cell": {"a": 5.672, "c": 11.203}, "sites": [["Zn", "4a", 0, 0, 0], ["Ge", "4b", 0, 0, 0.5], ["As", "8d", 0.2509, 0.25, 0.125]], "relaxed_in": "r²SCAN", "starting_structure": "a measured one from the Crystallography Open Database"}, "values": {"host_band_gap_eV": 1.03, "stable_charges": [0, -1], "further_charges_may_be_stable": true, "transition_levels": [{"charges": "0/-1", "above_valence_band_eV": 0.26, "below_conduction_band_eV": 0.77, "kind": "probably a shallow acceptor"}], "formation_energy_with_fermi_level_at_valence_band_top_eV": {"0": 2.0, "-1": 2.26}, "formation_energy_with_fermi_level_in_mid_gap_eV": 1.74, "growth_for_these_energies": {"favours_the_defect": "most", "chemical_potentials_from_elements_at_0_K_eV": {"As": -0.41}, "in_equilibrium_with": ["elemental Ge", "solid Zn₃As₂ from the Materials Project"]}, "opposite_growth": {"chemical_potentials_from_elements_at_0_K_eV": {"As": 0.0}, "in_equilibrium_with": ["elemental As"], "adds_to_formation_energy_eV": 0.41}, "unpaired_electrons": {"0": 1, "-1": 0}}, "ground_state": {"method": "r²SCAN", "program": "our DFT code", "energy_above_hull_meV_per_atom": 0, "magnetic_order": "none"}, "notes_on_the_results": {"notes": ["Aligned by the mean electrostatic potential, HSE06's valence-band top lies 0.18 eV below r²SCAN's, and its conduction-band bottom 0.24 eV above r²SCAN's, whose gap is 0.61 eV with the supercell's settings. Unless it is said below, a deep level stays put while those edges move, so its depth changes by that edge's shift.", "At a charge of 0 the hole has a wide orbital made of the band's own states, so that hole's energy is counted from the valence-band top, and moves with it from r²SCAN to HSE06.", "At a charge of 0, with one unpaired electron and 54% of the atoms' spin on two Ge and two As, its 2 nearest Ge (at first 2.44 Å away) move about 0.3 Å inwards, and its 2 nearest Zn (at first 2.45 Å away) move about 0.35 Å outwards. At a charge of −1, its 2 nearest Ge (at first 2.44 Å away) move about 0.4 Å inwards, and its 2 nearest Zn (at first 2.45 Å away) move about 0.3 Å outwards.", "The following capture's numbers are only for information, and aren't settled, since a carrier has a wide orbital, which so small a cell confines. At a charge of 0 the defect can capture an electron from the conduction-band bottom, which frees 0.77 eV. The atoms then move, by 2.8 amu^½ Å in mass-weighted distance, and give 0.19 eV to phonons, so the emission peaks at 0.59 eV. By the forces that set off that motion, the phonons' mean energy is 20 meV, and so the Huang–Rhys factor is 9.3. That makes the band 0.14 eV wide at half its height in the cold, and 0.24 eV at 300 K. The two states' parabolas cross 0.46 eV up, which is the classical barrier to capture without light. Any error in HSE06's gap passes into these energies.", "The charge +1 would be stable if its energy weren't taken to move with the valence-band top from r²SCAN to HSE06. In our runs HSE06 gave about two thirds of such defects a positive charge, so any level near that band may be wrong, and +1 may be stable.", "These numbers aren't settled, and are only for information. With the Fermi level at the valence-band top, the formation energy came out at 2.01 eV at a charge of +1.", "The level (0/−1) is probably shallow, since nearly all of its depth is the correction for the cell's size.", "The remaining notes are on the crystal's structure and ground state.", "Only estimates put some other structures of this formula higher, so one may still be lower. They rest partly on a stored DFT result in our DFT code's r²SCAN+rVV10, shifted by a fit to the scale of our DFT code's r²SCAN, and partly on a structure that a learned potential relaxed, and DFT didn't.", "At its size, the gap in r²SCAN is typically 20 to 40% too narrow, by our tests, and can be under half the real one."]}, "run_times": {"this_property": ["Our DFT code, r²SCAN single point (8 atoms, 75 k-points): 9 s on 4 vCPUs (AMD EPYC).", "Our DFT code, HSE06 single point with band energies (8 atoms, 75 k-points, bands at 2 k-points): 41 s on 16 vCPUs (AMD EPYC).", "Our DFT code, r²SCAN single point with band energies (8 atoms, 5×5×5 k-mesh, bands at 4 k-points): 22 s on 4 vCPUs (AMD EPYC).", "Our DFT code, r²SCAN DFPT Γ-point phonons, permittivity and Born charges with their ground state (8 atoms, 200 k-points, 4,320-point k-mesh for the field's response in a reduced basis): 29 min on 32 vCPUs (Intel Xeon).", "pydefect, finite-size charge corrections, 13 runs: 2 to 3 s each on 4 vCPUs (AMD EPYC), summing to 30 s.", "Its runs, timed or not, include those on the perfect crystal, and any on an element, but not those behind its hull of competing phases."]}}